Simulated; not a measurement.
{"formula": "Fe13Ge3", "space_group": "Pm-3m", "property": "electric field gradients and quadrupole couplings", "method": {"name": "r²SCAN", "program": "dft", "known_error": "In our tests on 74 crystals, none a known magnet or with a U, 83 quadrupole couplings lay typically 10% from the measured ones, but small ones can be far off, and in four salts with nearly degenerate d orbitals Fe's Mössbauer splittings were mostly 1.6 to 3 times too large."}, "notes": ["The gradients are for atoms at rest. Vzz is the tensor's principal value of largest size. A coupling is the size of eQVzz/h, for the isotope's tabulated quadrupole moment Q (Stone, IAEA, INDC(NDS)-0833, 2021). A site's number counts its element's sites in the structure's order.", "The gradients are those of the magnetic state, whose order, uneven filling of the orbitals or slight distortion can give a site a gradient or an asymmetry that the structure's symmetry forbids. Where it makes a site's atoms differ, the largest is given. An NQR line leaves out the hyperfine field of that order, which would split it.", "The remaining notes are on the crystal's structure and ground state.", "r²SCAN puts the magnetic metals Cr, Fe and Co too low in energy beside many of their compounds, so one that has been made can seem unstable, most of all where that element is among its competing phases.", "r²SCAN can give a metal moments that are too large, or that the real one lacks, and can choose the wrong order."], "caution": "Some of these results are doubtful; see the notes after them.", "values": {"sites": {"Fe1": {"Vzz_1e21_V_per_m2": 0.0}, "Fe2": {"Vzz_1e21_V_per_m2": 0.0}, "Fe3": {"Vzz_1e21_V_per_m2": -4.69, "asymmetry": 0.0}, "Fe4": {"Vzz_1e21_V_per_m2": -1.21, "asymmetry": 0.0}, "Ge": {"Vzz_1e21_V_per_m2": -1.06, "asymmetry": 0.0, "Vzz_axis": "along ⟨100⟩", "isotope": "73Ge", "quadrupole_coupling_size_MHz": 5.0, "highest_NQR_line_MHz": 0.834}}}, "structure": {"cell": {"a": 5.775}, "sites": [["Fe", "1a", 0, 0, 0], ["Fe", "1b", 0.5, 0.5, 0.5], ["Fe", "3c", 0, 0.5, 0.5], ["Fe", "8g", 0.2543, 0.2543, 0.2543], ["Ge", "3d", 0.5, 0, 0]], "relaxed_in": "r²SCAN", "starting_structure": "a calculated one from the Materials Project"}, "ground_state": {"method": "r²SCAN", "program": "dft", "energy_above_hull_meV_per_atom": 31, "magnetic_order": "ferromagnetic"}, "notes_on_the_results": {"notes": ["By Löwdin's projections, Ge's p orbital along the axis of Vzz holds 1.20 electrons, and the two across it 1.15 each on average. These counts move charge from anions to cations, so they compare only between sites with like neighbours, and to about 0.03 electron. So small an imbalance says little about the gradient.", "At Fe3 and Fe4, a coarser mesh of k-points may change the gradient by up to a quarter, or by 0.04 × 10²¹ V/m² where it is small."]}, "run_times": {"this_property": ["r²SCAN single point with electric field gradients, 2 runs (16 atoms, spin-polarised): 40 s (500 k-points) and 65 s (11×11×11 k-mesh) on 16 vCPUs (AMD EPYC).", "r²SCAN single point (16 atoms, 500 k-points, spin-polarised): 55 s on 16 vCPUs (AMD EPYC).", "Together these used 43 vCPU-minutes."]}}